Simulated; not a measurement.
{"formula": "V5Ge3", "space_group": "I4/mcm", "property": "a calculation that gave no result", "of": {"calculation": "the phonons' Boltzmann equation", "settings": {"functional": "r2SCAN", "temperature": 300, "grain": 100}}, "method": {"name": "the phonons' Boltzmann equation, for the crystal as relaxed in r²SCAN", "program": "dft"}, "notes": ["The remaining notes are on the crystal's structure and ground state.", "r²SCAN can give a metal moments that are too large, or that the real one lacks, and can choose the wrong order."], "caution": "The crystal's structure or ground state is in some doubt; see the notes after the results.", "structure": {"cell": {"a": 9.584, "c": 4.824}, "sites": [["V", "4b", 0, 0.5, 0.25], ["V", "16k", 0.0763, 0.228, 0], ["Ge", "4a", 0, 0, 0.25], ["Ge", "8h", 0.165, 0.665, 0]], "relaxed_in": "r²SCAN", "starting_structure": "a calculated one from the Materials Project"}, "ground_state": {"method": "r²SCAN", "program": "dft", "energy_above_hull_meV_per_atom": 0, "magnetic_order": "antiferromagnetic"}, "notes_on_the_results": {"notes": ["The conductivity isn't settled, since in 1 of the first 2 pairs of displaced supercells the electrons settled with other magnetic moments than the crystal's at rest. The supercells have other k-points and another smearing than the ground state, which can change a metal's moments too.", "The remaining notes are on the crystal's structure and ground state.", "Learned potentials relaxed some other structures of this formula and put them higher, and DFT didn't calculate them, so one may still be lower."]}, "run_times": {"this_calculation": ["Drawing of randomly displaced supercells: 2 s on 4 vCPUs (AMD EPYC).", "r²SCAN single point, 4 runs (spin-polarised): from 2.0 min (48 atoms, 36 k-points) to 5.9 min (80 atoms, 18 k-points) on 16 vCPUs (AMD EPYC), summing to 16 min.", "Together these used 4.2 vCPU-hours."]}}